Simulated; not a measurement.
{"formula": "ScMgTl2", "space_group": "P4/mmm", "property": "relaxed structure and formation energy", "method": {"name": "r²SCAN", "program": "our DFT code", "known_error": "On alloys and other crystals with few anions or none in our tests, it missed measured formation enthalpies by 0.05 eV per atom and volumes by 1.5% on average. Its competing phases and elements may have used any of our builds. Put on one zero, their energies agreed within 0.13 meV per atom in nine of ten, but about one magnetic run in fifty ended in another state."}, "notes": ["A learned potential took the relaxation's first steps, and DFT finished it. No distortion of lower symmetry was looked for, except any that an order of spins or orbitals brings, so the crystal may be unstable against one.", "The values with spin–orbit coupling rest on a further run, with no atom moved. All the others leave it out. In our tests on six compounds, our DFT code and VASP differed by 0.01 eV per atom on average in the coupling's effect on the formation energy.", "The hull is built from a list of measured and predicted phases of these elements, in the same method. Most of those were relaxed by a learned potential and then loosely by DFT, which in a few left the potential's cell as it was.", "In our tests the cohesive energies of 22 transition metals missed by 0.4 eV per atom on average, and a compound carries its elements' errors in proportion.", "Without spin–orbit coupling, which lowers free atoms of Tl, Pb, Bi and Po, the cohesive energy is too high.", "The states at the Fermi level are averaged over about 0.1 eV.", "The formation energy is relative to hcp Sc (ferromagnetic in r²SCAN, unlike the real metal; the moments lower that metal by about 40 meV per Sc atom), hcp Mg and hcp Tl.", "Our list of phases has no other structure of this formula, so none was compared."], "structure": {"cell": {"a": 4.622, "c": 4.268}, "sites": [["Sc", "1a", 0, 0, 0], ["Mg", "1c", 0.5, 0.5, 0], ["Tl", "2e", 0, 0.5, 0.5]], "relaxed_in": "r²SCAN", "before_relaxation": {"source": "a calculated one from the Alexandria database", "space_group": "P4/mmm", "cell": {"a": 4.806, "c": 4.083}, "sites": [["Sc", "1a", 0, 0, 0], ["Mg", "1c", 0.5, 0.5, 0], ["Tl", "2e", 0, 0.5, 0.5]]}}, "values": {"formation_energy_eV_per_atom": -0.239, "energy_above_hull_meV_per_atom": 0, "cohesive_energy_eV_per_atom": 2.71, "band_gap_eV": 0.0, "states_at_fermi_level_per_eV_per_atom": 0.35, "unenhanced_sommerfeld_coefficient_mJ_per_K2_per_mol_of_atoms": 0.82, "density_g_per_cm3": 8.7, "volume_Å3_per_atom": 22.8, "magnetic_order": "none", "formation_energy_with_spin_orbit_eV_per_atom": -0.28, "band_gap_with_spin_orbit_eV": 0.0, "states_at_fermi_level_with_spin_orbit_per_eV_per_atom": 0.35, "dimensions_of_bonding": 3, "is_polar": false, "nearest_neighbours_Å": {"Mg–Tl": 3.15, "Sc–Tl": 3.15}, "neighbours": {"Sc": "8 Tl at 3.15 Å and 4 Mg at 3.27 Å [cuboctahedron]", "Mg": "8 Tl at 3.15 Å and 4 Sc at 3.27 Å [cuboctahedron]", "Tl": "4 Sc at 3.15 Å, 4 Mg at 3.15 Å and 4 Tl at 3.27 Å [cuboctahedron]"}, "lowest_mixture_of_other_formulas": [{"formula": "ScMgTl", "space_group": "P-62m", "share_of_atoms": 0.75, "formation_energy_eV_per_atom": -0.295, "structure_is_by_analogy": true}, {"formula": "Tl", "share_of_atoms": 0.25}], "energy_above_that_mixture_meV_per_atom": -17}, "notes_on_the_results": {"notes": ["The relaxed crystal is itself among the listed phases, one from Alexandria.", "No lower state came from starting with parallel or opposed spins. The first, coarse run had moments, which died in the relaxation."]}, "run_times": {"relaxation_and_ground_state": ["The learned potential PET-MAD, first guess at the structure, which DFT may not use (4 atoms): 12 s on 4 vCPUs (AMD EPYC).", "Our DFT code, r²SCAN single point, 11 runs: from 5 s (4 atoms, 360 k-points, light settings) to 15 s (8 atoms, 192 k-points, spin-polarised, light settings) on 4 vCPUs (Intel Xeon), summing to 91 s.", "Our DFT code, r²SCAN relaxation, 2 runs (4 atoms, 384 k-points, spin-polarised, 5 steps): 10 to 19 s each on 4 vCPUs (Intel Xeon).", "Our DFT code, r²SCAN relaxation (4 atoms, 2,200 k-points, 5 steps): 9 s on 16 vCPUs (Intel Xeon).", "Our DFT code, r²SCAN single point with band energies (4 atoms, 490 k-points, bands at 229 k-points): 11 s on 4 vCPUs (Intel Xeon).", "Our DFT code, r²SCAN single point with density of states (4 atoms, 1,458 k-points): 14 s on 4 vCPUs (Intel Xeon).", "Our DFT code, r²SCAN+SOC single point with density of states (4 atoms, 1,458 k-points): 17 s on 16 vCPUs (Intel Xeon).", "Together these used 17 vCPU-minutes."]}}